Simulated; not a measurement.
{"series": "A metal's adatom takes a ligand from the terrace and desorbs (the metal and its face: W on W(110); the element that it takes: Cl; its other ligands, which are O atoms: 1; the atoms of that element on the cell's terrace: 6)", "what_changes": "the atoms of that element that it already has", "about": "These values are gathered from the members' own records, and the series may have further members that aren't given here. A pair of members is compared in the methods that have both. The methods disagree on it if two put it in opposite orders, each by more than any stated margin, and it's otherwise too close to tell if one is within that margin. Signs are counted likewise. A percentage is null where the mean size is within the margin. Agreement between methods doesn't show that they're right.", "quantities": [{"quantity": "the barrier to the ligand's uptake, from the lowest earlier minimum, in eV"}, {"quantity": "the reaction energy of the ligand's uptake, to the lowest adsorbed product found, in eV", "methods_and_checks": ["Plane-wave PAW DFT on slabs in the DFT code, with no zero-point terms. A learned potential proposed the structures, r²SCAN+rVV10 converged them, and any other method is a single point on those. This sort of step hasn't been checked against measurements. In a related check of 14 measured bonds of H, O, Cl and I atoms to metals, r²SCAN+rVV10 overbound by a mean 12% (28% in the four with a halogen), where RPBE erred by 5%. RPBE has no dispersion term, so can put a state that dispersion binds, as it does a large adsorbed molecule, far too high. The methods' agreement is therefore also counted without it."], "agreement": {"margin": 0.03, "all methods but RPBE": {"on_each_pair's_order": {"agree": 3, "disagree": 0}}, "all methods": {"on_each_pair's_order": {"agree": 3, "disagree": 0}}, "rev-vdW-DF2 against r²SCAN+rVV10": {"on_each_pair's_order": {"agree": 3, "disagree": 0}, "mean_difference": -0.0433, "mean_absolute_difference_as_percent_of_the_mean_size": 32.0}, "RPBE against r²SCAN+rVV10": {"on_each_pair's_order": {"agree": 3, "disagree": 0}, "mean_difference": -0.227, "mean_absolute_difference_as_percent_of_the_mean_size": 66.0}}}, {"quantity": "the desorption energy of the lowest adsorbed product found, in eV", "methods_and_checks": ["Plane-wave PAW DFT on slabs in the DFT code, with no zero-point terms. A learned potential proposed the structures, r²SCAN+rVV10 converged them, and any other method is a single point on those. This sort of step hasn't been checked against measurements. In a related check of 14 measured bonds of H, O, Cl and I atoms to metals, r²SCAN+rVV10 overbound by a mean 12% (28% in the four with a halogen), where RPBE erred by 5%. RPBE has no dispersion term, so can put a state that dispersion binds, as it does a large adsorbed molecule, far too high. The methods' agreement is therefore also counted without it."], "agreement": {"margin": 0.03, "all methods but RPBE": {"on_each_pair's_order": {"agree": 3, "disagree": 0}}, "all methods": {"on_each_pair's_order": {"agree": 3, "disagree": 0}}, "rev-vdW-DF2 against r²SCAN+rVV10": {"on_each_pair's_order": {"agree": 3, "disagree": 0}, "mean_difference": -0.377, "mean_absolute_difference_as_percent_of_the_mean_size": 7.2}, "RPBE against r²SCAN+rVV10": {"on_each_pair's_order": {"agree": 3, "disagree": 0}, "mean_difference": -2.37, "mean_absolute_difference_as_percent_of_the_mean_size": 45.6}}}, {"quantity": "the reaction energy, to the product in the gas, in eV", "methods_and_checks": ["Plane-wave PAW DFT on slabs in the DFT code, with no zero-point terms. A learned potential proposed the structures, r²SCAN+rVV10 converged them, and any other method is a single point on those. This sort of step hasn't been checked against measurements. In a related check of 14 measured bonds of H, O, Cl and I atoms to metals, r²SCAN+rVV10 overbound by a mean 12% (28% in the four with a halogen), where RPBE erred by 5%. RPBE has no dispersion term, so can put a state that dispersion binds, as it does a large adsorbed molecule, far too high. The methods' agreement is therefore also counted without it."], "agreement": {"margin": 0.03, "all methods but RPBE": {"on_each_pair's_order": {"agree": 2, "disagree": 0, "too_close_to_tell": 1}}, "all methods": {"on_each_pair's_order": {"agree": 1, "disagree": 1, "too_close_to_tell": 1}}, "rev-vdW-DF2 against r²SCAN+rVV10": {"on_each_pair's_order": {"agree": 2, "disagree": 0, "too_close_to_tell": 1}, "mean_difference": -0.417, "mean_absolute_difference_as_percent_of_the_mean_size": 7.7}, "RPBE against r²SCAN+rVV10": {"on_each_pair's_order": {"agree": 1, "disagree": 1, "too_close_to_tell": 1}, "mean_difference": -2.6, "mean_absolute_difference_as_percent_of_the_mean_size": 48.0}}}]}